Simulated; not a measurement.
{"molecule": "NbHEt4", "what": "The cross section and rate for the ionisation of tetraethylhydridoniobium by electrons, with its polarisability, in the gas", "formula": "C8H21Nb", "ligands": {"Et": "ethyl"}, "about": "Each species is calculated as one molecule in vacuum, in its lowest form found. Molecules are chosen to fill series, and some have never been made.", "note": "NbHEt4 has 1 further Nb–H contact at a bonding distance (2.22 Å).", "method": {"structure": "The lowest form found of the neutral, a singlet, from starts that the learned potential OrbMol-v2 proposed. It was relaxed in ωB97X-D3(BJ), in PySCF.", "cross_section": "The binary-encounter-Bethe (BEB) model of Kim and Rudd (Phys. Rev. A 50, 3954), a formula with no fitted constant, on the binding and kinetic energies of Hartree–Fock orbitals from PySCF 2.15.1. Those are in def2-TZVP. The level with the largest share (95%) of the orbital that ωB97X-D3(BJ)'s ion lacks is moved to ωB97M-V's vertical ionisation energy, as is any that lies above that, and the others keep Hartree–Fock's energies, which are often too deep. The rates depend strongly on those levels, so they're rougher than the peak. It's the total over all the ions that a collision gives, but leaves out excitation followed by autoionisation. Orbitals of like energies are listed together. Atoms beyond Ne have that basis uncontracted, and SBKJC core potentials, after Huo and Kim (Chem. Phys. Lett. 319, 576). Ionisation from those cores is left out.", "on_G₀W₀'s_levels": "The same sum, on ωB97X-D3(BJ)'s orbitals in that basis, with their binding energies from PySCF's G₀W₀ (density-fitted, by analytic continuation), and with no level moved. Each estimates a band of the photoelectron spectrum, without spin–orbit coupling, though beyond about 20 eV a real band often breaks up into satellites. Levels that DFT puts deeper than 40 eV only keep DFT's energies, and are marked so. A level's make-up is Löwdin's, in the free atoms' orbitals.", "dipole_and_polarisability": "ωB97M-V without its VV10 term, in PySCF, with all electrons in x2c-TZVPPall and diffuse functions. The polarisability is the electronic part alone, from the dipole in small static fields."}, "checks_against_measurements": ["On 1 measured peak cross section of a transition metal's compound, BEB on Hartree–Fock's levels is off by 0.30 Å² (2.0%), but that is too few to judge. BEB on G₀W₀'s levels is off by 9.7%.", "The rates, and the cross sections away from the peak, aren't checked.", "On 23 measured first photoelectron bands of transition metals' compounds (mostly closed shells), G₀W₀ is off by a mean of 0.25 eV (2.6%) and at most 0.7 eV, which passes the limit of 5% that was set beforehand. Their deeper levels aren't checked.", "On 16 measured polarisabilities (of hydrides, halides, three metallocenes and OsO4), ωB97M-V is off by a mean of 0.31 Å³ (3.6%), which passes the limit of 6% that was set beforehand, as do its trends. It had no case like this one, so this counts as unchecked."], "vertical_ionisation_energy_eV": {"ωB97M-V": 8.43, "PBE0-D3(BJ)": 8.16, "r²SCAN-D4": 7.96, "B2GP-PLYP-D3(BJ)": 8.4}, "Hartree–Fock_orbitals_[binding_eV,kinetic_eV,electrons]": [[9.6, 32.6, 2, "moved to the ionisation energy"], [9.7, 35.5, 2], [10.3, 34.8, 4], [10.9, 26.0, 2], [12.7, 28.5, 2], [13.3, 27.9, 2], [13.5, 29.8, 4], [13.7, 27.3, 2], [13.7, 31.4, 2], [14.3, 30.8, 4], [15.2, 25.9, 2], [15.6, 26.0, 4], [16.1, 24.7, 4], [16.6, 23.8, 4], [16.9, 23.3, 2], [22.2, 33.5, 4], [22.5, 33.2, 4], [27.1, 34.8, 4], [27.8, 34.6, 4], [46.2, 45.2, 6], [75.7, 31.0, 2], [305.1, 435.9, 16]], "BEB_cross_section_Å²": {"10 eV": 0.349, "12 eV": 1.57, "15 eV": 4.23, "20 eV": 10.5, "30 eV": 19.6, "50 eV": 26.8, "70 eV": 28.2, "100 eV": 27.3, "200 eV": 21.4, "500 eV": 12.5, "1000 eV": 7.52}, "its_peak": {"eV": 72, "Å²": 28.2}, "BEB_rate_coefficient_for_Maxwellian_electrons_m³_per_s": {"kT = 2 eV": {"value": 8.3e-16, "with_the_methods'_highest_and_lowest_ionisation_energies": [8.3e-16, 9.6e-16]}, "kT = 3 eV": {"value": 6.2e-15, "with_the_methods'_highest_and_lowest_ionisation_energies": [6.2e-15, 6.7e-15]}, "kT = 5 eV": {"value": 3.9e-14, "with_the_methods'_highest_and_lowest_ionisation_energies": [3.9e-14, 4e-14]}, "kT = 10 eV": {"value": 2e-13, "with_the_methods'_highest_and_lowest_ionisation_energies": [2e-13, 2e-13]}}, "on_G₀W₀'s_levels": {"G₀W₀_levels_[binding_eV,kinetic_eV,electrons,make-up]": [[8.7, 35.3, 4, "60% C 2p, 22% Nb 4d"], [9.2, 35.9, 4, "55% C 2p, 28% Nb 4d"], [9.8, 26.9, 2, "52% H 1s, 28% Nb 4d"], [11.8, 29.2, 2, "51% C 2p, 47% H 1s"], [12.5, 29.6, 6, "59% C 2p, 37% H 1s"], [12.7, 27.9, 2, "54% C 2p, 42% H 1s"], [12.7, 32.3, 2, "72% C 2p, 24% H 1s"], [13.1, 31.4, 4, "70% C 2p, 26% H 1s"], [14.0, 26.7, 2, "66% C 2p, 26% H 1s"], [14.4, 26.3, 4, "64% C 2p, 30% H 1s"], [14.8, 25.5, 4, "64% C 2p, 29% H 1s"], [15.1, 24.6, 2, "62% C 2p, 31% H 1s"], [15.5, 23.8, 4, "64% C 2p, 30% H 1s"], [19.5, 34.3, 4, "38% C 2s, 36% H 1s"], [19.8, 34.0, 4, "38% C 2s, 36% H 1s"], [23.4, 35.7, 4, "60% C 2s, 30% H 1s"], [24.0, 35.3, 4, "58% C 2s, 30% H 1s"], [41.1, 45.0, 6, "97% Nb 4p", "DFT's"], [66.3, 31.1, 2, "94% Nb 4s", "DFT's"], [279.2, 435.5, 16, "99% C 1s", "DFT's"]], "BEB_cross_section_Å²": {"10 eV": 0.745, "12 eV": 2.4, "15 eV": 6.2, "20 eV": 13.7, "30 eV": 24.0, "50 eV": 31.4, "70 eV": 32.6, "100 eV": 31.2, "200 eV": 24.1, "500 eV": 13.9, "1000 eV": 8.36}, "its_peak": {"eV": 68, "Å²": 32.6}, "BEB_rate_coefficient_for_Maxwellian_electrons_m³_per_s": {"kT = 2 eV": 1.3e-15, "kT = 3 eV": 8.9e-15, "kT = 5 eV": 5.2e-14, "kT = 10 eV": 2.5e-13}, "agreement": "Its first level, at 8.64 eV, is 2% above ωB97M-V's vertical ionisation energy. Its peak is 15% above that on Hartree–Fock's levels, and its rate at kT = 3 eV is 43% above theirs."}, "in_ωB97M-V": {"dipole_moment_D": 1.65, "mean_polarisability_Å³": 22.7}, "atoms_in_ωB97X-D3(BJ)_Å": "Nb 0.000 0.000 0.000; H -0.097 -1.427 -0.999; C 2.358 -0.943 -0.584; C 1.557 -1.302 0.663; H 2.520 -1.802 -1.247; H 3.320 -0.452 -0.368; H 1.831 -0.194 -1.246; H 2.006 -0.882 1.579; H 1.383 -2.376 0.795; C -1.716 0.268 -1.961; C -2.052 -0.205 -0.549; H -1.830 -0.526 -2.710; H -2.280 1.159 -2.279; H -0.640 0.594 -2.070; H -2.573 -1.169 -0.507; H -2.626 0.554 0.011; C -0.315 3.004 -0.138; C 0.788 1.979 -0.443; H 0.062 4.041 -0.123; H -1.121 2.967 -0.890; H -0.783 2.828 0.847; H 1.621 2.089 0.283; H 1.225 2.158 -1.441; C -1.140 -1.264 2.698; C -0.647 0.035 2.064; H -1.471 -1.129 3.743; H -1.992 -1.680 2.135; H -0.349 -2.031 2.700; H -1.432 0.814 2.113; H 0.219 0.444 2.624", "run_times": ["ωB97X-D3(BJ) relaxations of a neutral species, with its vibrations, and its single points in four functionals and with spin–orbit coupling, and its ions at that structure, its Hartree–Fock orbitals and its dipole in small fields, in PySCF (30 atoms): 2,256 s on 16 vCPUs (AMD EPYC).", "ωB97X-D3(BJ) single points of a neutral and its cation, with the neutral's Hartree–Fock orbitals and G0W0 levels, in PySCF (30 atoms): 233 s on 16 vCPUs (AMD EPYC)."]}